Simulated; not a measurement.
{"formula": "PtSn(NH3)4Cl6", "space_group": "Cmce", "property": "Mössbauer parameters", "of": {"nucleus": "119Sn"}, "method": {"name": "r²SCAN+rVV10", "program": "dft", "known_error": "In our tests its isomer shifts missed 27 measured ones by 0.12 mm/s on average, and its splittings were typically a quarter off, and too large for tin(II)."}, "notes": ["The parameters are for atoms at rest. Velocities are for the γ ray of 23.87 keV. The splitting has the sign of eQVzz, for the excited level's tabulated quadrupole moment Q of −132 mb (Stone, IAEA, INDC(NDS)-0833, 2021).", "The isomer shift is against CaSnO₃ or SnO₂, from the density at the nucleus by a straight line that is fitted to the measured shifts of 27 sites. How well it ranks similar crystals hasn't been tested.", "Spin–orbit coupling is left out, which can move the gradients at and beside Pt and Sn. In our tests it moved some heavy elements' by next to nothing, and Bi's in Bi₂Se₃ by over half.", "The remaining notes are on the crystal's structure and ground state.", "In a crystal of molecules, the gap in r²SCAN+rVV10 was typically 35 to 45% narrower than by G₀W₀ in our tests.", "With spin–orbit coupling a gap in r²SCAN+rVV10 is usually too narrow, so it needn't be nearer the real one than the gap without."], "structure": {"cell": {"a": 11.68, "b": 10.938, "c": 10.329}, "sites": [["Pt", "4a", 0, 0, 0], ["Sn", "4b", 0.5, 0, 0], ["N", "16g", 0.1251, 0.1026, 0.0867], ["H", "16g", 0.1024, 0.1916, 0.1018], ["H", "16g", 0.1449, 0.0658, 0.1748], ["H", "16g", 0.1983, 0.1046, 0.0327], ["Cl", "8f", 0, 0.1857, 0.3705], ["Cl", "16g", 0.149, 0.0893, 0.6387]], "relaxed_in": "r²SCAN+rVV10", "starting_structure": "a measured one from the Crystallography Open Database"}, "values": {"sites": {"Sn": {"isomer_shift_mm_per_s": 0.68, "quadrupole_splitting_mm_per_s": 0.26, "Vzz_1e21_V_per_m2": -3.14, "asymmetry": 0.09, "Vzz_axis": "towards a neighbouring Cl"}}}, "ground_state": {"method": "r²SCAN+rVV10", "program": "dft", "energy_above_hull_meV_per_atom": 33, "magnetic_order": "none"}, "notes_on_the_results": {"notes": ["By Löwdin's projections, Sn's valence shell holds 1.06 s and 1.79 p electrons, of which the p orbital along the axis of Vzz holds 0.60 electrons, and the two across it 0.59 each on average. These counts move charge from anions to cations, so they compare only between sites with like neighbours, and to about 0.03 electron. In our tests an imbalance of under 0.2 electron followed the gradient poorly. In a few test crystals an s electron was worth about +3.6 mm/s of shift, and a p electron −0.4."]}, "run_times": {"this_property": ["r²SCAN+rVV10 single point with electric field gradients (48 atoms, 72 k-points): 16 s on 16 vCPUs (Intel Xeon).", "r²SCAN+rVV10 single point (48 atoms, 72 k-points): 24 s on 16 vCPUs (AMD EPYC).", "Together these used 11 vCPU-minutes."]}}